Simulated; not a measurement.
{"title": "A matched pair for the selective deposition of TaN: Ta(NMe₂)₅, with no inhibitor, on oxidised TiN and on SiO₂", "precursor": "Ta(NMe₂)₅ [pentakis(dimethylamido)tantalum]", "series": ["Selective deposition: Ta(NMe₂)₅ [pentakis(dimethylamido)tantalum], with no inhibitor, on two surfaces. The first is each member in turn, and the second is amorphous SiO₂ with 4.1 OH per nm²", "Selective deposition: each precursor, with no inhibitor, on two surfaces. The first is TiN(111), with a full layer of O in the places of the next N, and H on one O in three, and the second is amorphous SiO₂ with 4.1 OH per nm²"], "method": "Plane-wave PAW DFT, on periodic slabs. Learned potentials quenched any glass and proposed the poses and paths, and r²SCAN+rVV10 refined the lowest, so it gives the structures, bond lengths and charges. The other functionals' energies are single points on those structures, with hybrids only where the slab has a gap. A lower pose or path may exist, and only a few sorts of first reaction were searched.", "known_errors": "Such calculations failed our test of whether they predict a measured selectivity. A kinetic rule, which we fixed beforehand, turned their energies into a call of growth on one surface, on the other, or with no selectivity. It was right for 22 of 50 published cases (44%), where always saying “no selectivity” is right for 25. Of the 25 selective cases it got 6 and had 3 backwards, and it called 9 of the other 25 selective. Where all the functionals agreed it was right for 19 of 38. On 24 further cases it got 11, as does that same guess. This tests the slabs, the energies and that rule together, and says nothing of any one energy's accuracy. The simpler comparisons of rates that are given here weren't tested themselves, and neither they nor the methods' agreement should be read as a forecast of whether or where a film grows. Each surface is one small, ideal patch, which is taken to stay as it is. A rate is that of the most reactive site that was found, however scarce, so a face with few such sites can seem as reactive as one with many. Steps, grain boundaries, dirt, later reactions, the precursor's decomposition in the gas and the growth of nuclei are left out, so a ratio of first steps' rates isn't a film's selectivity. This method's transition states missed our check against measurements: r²SCAN+rVV10 put 18 of 19, mostly of small molecules on silicon and metals, lower against the gas than experiments do, and was off by 0.38 eV on average (76% of their mean size, or 3.7 decades in a rate at 250 °C), and rev-vdW-DF2 by 0.30 eV (59%). A second check judged r²SCAN+rVV10's mean errors by pass marks that we fixed beforehand. Its measurements are mostly of small molecules, and its desorptions mostly of weakly bound ones, near 200 K. The 55 free-energy barriers to desorption from metals were 22% off, mostly too high, which passes, but is no better than guessing one value for all (rev-vdW-DF2 was 30% off, mostly too low, and misses). Without Au and Ag r²SCAN+rVV10's error is 32%, which would miss. The 31 on bare oxides and graphite were 18% off, which passes (rev-vdW-DF2 was 29% off, and misses). The 20 prefactors of desorption were 1.5 decades off, mostly too high, which only just passes, but is no better than guessing one value for all. The 16 free-energy barriers to a first reaction on metals were 26% off, mostly too low, which misses (rev-vdW-DF2 was 26% off, mostly too low, and misses). The 14 free-energy barriers to a layer's decomposition on metals were 51% off, mostly too high, which misses, and is no better than guessing one value for all (rev-vdW-DF2 was 50% off, and misses). The worst was four times too high, in a perfect layer that left its fragments no free site, and 3 more layers gave no value. The 10 chances that a precursor reacts at a collision were 4.2 decades off, too high in 8, which misses, and is no better than guessing one value for all (rev-vdW-DF2 was 4.0 decades off, too high in 8, and misses). About half of those references are our estimates from the dose that saturates a face, whereas the calculation is for its best site. The 12 chances that H₂ or CH₄ reacts at a collision with a metal were 1.6 decades off, too high in 12, which passes (rev-vdW-DF2 was 1.0 decades off, too high in 10, and passes). The 43 full layers' densities were 27% off, which misses. On metals the outcome was right for 42 of 43 molecules that react on heating, and 18 of 27 that leave whole, which misses. Another 5 of its slowest cases hadn't ended. No rate was checked for a precursor of Mo, Ru or Hf, on a native oxide, or for any precursor on a layer. Our oxidised TiN ends in a closed, ordered layer, in which each O is bonded to three Ti, with no terminal OH or open Ti. In r²SCAN+rVV10 at 250 °C, eight inhibitors reacted 3 to 26 decades more slowly on it than on our amorphous TiO₂, so a real, disordered oxide on TiN may be far more reactive. The SiO₂ slab isn't in its lowest form. The values here count from the slab as it was prepared, unless they say otherwise.", "definitions": "Energies are electronic ones, in eV, with no zero-point term. A binding energy, a top and a reaction energy count from the surface and the molecule apart, and are negative where they lie lower. A reaction's top is its highest saddle, or what stands in for one, and its products may lie higher still. Its barrier is that top above the whole molecule's bound state, as it's given. No barrier was searched between that state and the gas or a path's start, so the desorption barrier is taken as the binding's size. A reaction's values are those of the site where its path was followed, and its product may lie lower at another. A table of the fastest reaction's rates takes each method's own fastest at each temperature. A star marks what is bound to the surface, and ·H a molecule or ligand that has taken up a hydrogen.", "rates": {"about": "Rates are by transition-state theory, from each named method's energies on r²SCAN+rVV10's structures, with a value for each temperature. The spread is the range of the methods' logarithms. rev-vdW-DF2 and optB88-vdW are close kin, so their agreement shows little. Gases are ideal, with their translation, rigid rotation, symmetry number and spin. Calculated vibrations are r²SCAN+rVV10's harmonic ones, of the whole molecule and of the surface's light atoms that it engages. A small imaginary one counts as real, and any under 50 cm⁻¹ is raised to that. Estimated vibrations come from a rule of ours, which turns a gas's rigid motions into soft vibrations and is fitted to calculated ones, so their prefactors are only typical ones. On 919 calculated states, most of them outside that fit, it misses the free energy's thermal part by 12% on average (about 13-fold in a rate at 280 °C), and by far more with bulky ligands, so it's shifted to match a like calculated state where there is one. Every site is taken to cover 0.2 nm², to match the calculated one, to ignore its neighbours and to trap each molecule that strikes it while it's empty. Desorption follows from that by detailed balance. “At once” marks a constant over kT/h, about 10¹³ s⁻¹, where this theory fails and no spread is given. A reaction's rate is how fast an unreacted site is converted for good, if that were its only reaction. A product can fall back until its by-product leaves, or until a further step uses it up, which is assumed to take a second. Only the time that a site spends unreacted is counted, so a rate can exceed that step's. The rate includes the wait for a molecule, so it can't exceed the collisions, and methods that all reach that limit may still differ on the barrier. Tunnelling, other conformers and a weakly bound molecule's free gliding are left out, so the spread isn't the whole error. These are single steps on an ideal face, and not rates of growth.", "celsius": [150, 250, 350]}, "surfaces": {"oxidised TiN": {"is": "TiN(111), with a full layer of O in the places of the next N, and H on one O in three", "note": "The full, ordered layer is an idealised ending.", "work_function_eV": {"r²SCAN+rVV10": 3.53}}, "SiO₂": {"is": "amorphous SiO₂ with 4.1 OH per nm²", "note": "This is one patch of 1.5 nm² of one glass, whose sites differ from each other and from other patches'. It has strained small rings, and hollows about 5 Å deep.", "slab's_band_edges_from_the_vacuum_eV": {"r²SCAN+rVV10": {"highest_filled": -8.15, "lowest_empty": -1.93}, "HSE06-D3(BJ)": {"highest_filled": -9.09, "lowest_empty": -1.75}}}}, "precursor_on_the_clean_surfaces": {"oxidised TiN": {"cell": "0.93 nm², 112 atoms before the gas, 3×3 k-points and 540 eV", "whole_molecule": {"held_by": "1 hydrogen bond between its N and the face's H", "shortest_distances_Å": {"its N to the face's H": 1.96}, "bader_charge_of_the_bound_molecule_e": 0.07, "binding_energy_eV": {"r²SCAN+rVV10": -1.12, "rev-vdW-DF2": -0.94, "optB88-vdW": -1.34, "spread": "0.40 eV (36%)"}, "vibrations": "calculated", "desorption": {"log10_rate_constant_per_second": {"r²SCAN+rVV10": [7.1, 9.4, 10.9], "rev-vdW-DF2": [9.2, 11.1, 12.4], "optB88-vdW": [4.5, 7.3, 9.2], "spread": [4.7, 3.8, 3.2]}}}, "fastest_reaction_by_r²SCAN+rVV10_at_250_C": {"equation": "O–H* + Ta(NMe₂)₅ → O–Ta(NMe₂)₄* + HNMe₂", "doubts": ["Some of these results are doubtful; see the notes after them."], "sort": "exchange of its NMe₂ with the face's O–H", "lengths_at_its_top_Å": {"O–H, parting": 1.24, "H–N, forming": 1.28, "Ta–O, forming": 2.48}, "reaction_energy_with_the_by_product_in_the_gas_eV": {"r²SCAN+rVV10": -0.93, "rev-vdW-DF2": -0.75, "optB88-vdW": -1.12, "spread": "0.37 eV (40%)"}, "vibrations": "calculated and estimated", "notes_on_the_results": {"doubts": ["A constrained structure stands in for its transition state, so its rate is rough.", "On its path the molecule comes near its periodic image, so the values include that contact."]}}}, "SiO₂": {"cell": "1.45 nm², 101 atoms before the gas, 1×1 k-points and 540 eV", "whole_molecule": {"held_by": "2 hydrogen bonds between its N and the face's H", "shortest_distances_Å": {"its N to the face's H": 1.66}, "its_most_stretched_bond": "Ta–N, by 6%", "bader_charge_of_the_bound_molecule_e": 0.17, "binding_energy_eV": {"r²SCAN+rVV10": -1.24, "rev-vdW-DF2": -1.12, "optB88-vdW": -1.49, "HSE06-D3(BJ)": -1.28, "ωB97M-V": -1.2, "spread": "0.37 eV (30%)"}, "vibrations": "calculated", "desorption": {"log10_rate_constant_per_second": {"r²SCAN+rVV10": [5.8, 8.5, 10.3], "rev-vdW-DF2": [7.3, 9.7, 11.3], "optB88-vdW": [2.9, 6.1, 8.3], "HSE06-D3(BJ)": [5.3, 8.1], "ωB97M-V": [6.3, 8.9, 10.6]}}}, "fastest_reaction_by_r²SCAN+rVV10_at_250_C": {"equation": "O–H* + Ta(NMe₂)₅ → O–Ta(NMe₂)₄* + HNMe₂", "doubts": ["Some of these results are doubtful; see the notes after them."], "sort": "exchange of its NMe₂ with the face's O–H", "lengths_at_its_top_Å": {"O–H, parting": 1.13, "H–N, forming": 1.36, "Ta–O, forming": 3.22}, "reaction_energy_with_the_by_product_in_the_gas_eV": {"r²SCAN+rVV10": -1.57, "rev-vdW-DF2": -1.45, "optB88-vdW": -1.75, "HSE06-D3(BJ)": -1.73, "ωB97M-V": -1.64, "spread": "0.30 eV (19%)"}, "vibrations": "calculated", "notes_on_the_results": {"doubts": ["Another proposed path, which might be lower, came to nothing in DFT."]}}}}, "comparison": {"about": "These are calculated steps on ideal slabs, and no forecast of whether or where a film grows, even where the methods agree. A rule that we built on such steps called 22 of 50 published cases of selective deposition rightly (44%), where always saying “no selectivity” gets 25. What follows comes from the same states as the rates above. The precursor's uptake is how often an empty site gains it for at least a second. Where the bound molecule stays that long, every collision is assumed to count, less any that a calculated saddle before that state turns back. Otherwise it's the collisions times the chance of its likeliest reaction that leaves its central atom there. It has a range where a product can fall back or carry that atom off, or where the whole molecule, if it ignored its neighbours, would fill most sites but leaves within a second, as the further step that uses that state up takes a second or no time. Where r²SCAN+rVV10 has a by-product leave within that second, its calculated exit is the further step, and gives no range.", "log10_of_the_precursor's_uptake_on_oxidised TiN_over_that_on_SiO₂": {"rev-vdW-DF2": [-17.8, -16.3, -15.2], "optB88-vdW": [-12.5, -12.0, -11.6]}, "at_250_C": "By r²SCAN+rVV10, on oxidised TiN the precursor is taken up by reacting (O–H* + Ta(NMe₂)₅ → O–Ta(NMe₂)₄* + HNMe₂), at under 10^-10 s⁻¹. On oxidised TiN the top is no saddle, so the rate is rough. On SiO₂ the precursor is taken up by reacting (O–H* + Ta(NMe₂)₅ → O–Ta(NMe₂)₄* + HNMe₂), at about 10^4 s⁻¹. Its calculated uptake is at least tenfold faster on SiO₂ by all 3 methods."}, "run_times": {"about": "Measured hours of all the calculations that this pair draws on, most of which other records share. A card is a GPU.", "programs": ["dft", "dft", "PET-MAD-S 1.6.0", "simple-dftd3 1.7"], "r²SCAN+rVV10": {"core_hours": 612.45}, "rev-vdW-DF2": {"core_hours": 13.42}, "optB88-vdW": {"core_hours": 22.56}, "HSE06-D3(BJ)": {"core_hours": 6.73}, "ωB97M-V": {"core_hours": 11.7, "card_hours": 0.01}, "searches, and other runs": {"core_hours": 152.99, "card_hours": 0.06}}}